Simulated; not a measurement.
{"series": "The ions of Ru(CO)X2, in the gas", "what_changes": "the ligand X", "about": "These values are gathered from the members' own records, and the series may have further members that aren't given here. A pair of members is compared in the methods that have both. The methods disagree on it if two put it in opposite orders, each by more than any stated margin, and it's otherwise too close to tell if one is within that margin. Signs are counted likewise. A percentage is null where the mean size is within the margin. Agreement between methods doesn't show that they're right.", "quantities": [{"quantity": "the vertical ionisation energy, in eV", "methods_and_checks": ["Single points in PySCF, in a triple-zeta basis with diffuse functions (quadruple zeta for CCSD(T)), on ωB97X-D3(BJ) structures, with a shared spin–orbit shift and, unless the value is vertical, zero-point energy. A member may never have been made. The check that follows covers only the members that are marked as within it. On 24 measured vertical ionisation energies of transition metals' compounds (d⁰ and d¹⁰ halides and oxides, metallocenes and two carbonyls), ωB97M-V is off by a mean of 0.22 eV (2.3%), which passes the limit of 5% that was set beforehand, as do its trends."], "members": [{"member": "Ru(allyl)2(CO) (X = allyl, allyl)", "ωB97M-V": 7.81, "PBE0-D3(BJ)": 7.69, "r²SCAN-D4": 7.6, "B2GP-PLYP-D3(BJ)": 7.89}, {"member": "RuH2(CO) (X = H)", "ωB97M-V": 8.52, "PBE0-D3(BJ)": 8.57, "r²SCAN-D4": 8.61, "B2GP-PLYP-D3(BJ)": 8.71, "CCSD(T)": 8.66}, {"member": "RuF2(CO) (X = F)", "ωB97M-V": 9.93, "PBE0-D3(BJ)": 9.86, "r²SCAN-D4": 9.65, "B2GP-PLYP-D3(BJ)": 9.9, "CCSD(T)": 9.91}, {"member": "RuCl2(CO) (X = Cl)", "ωB97M-V": 9.62, "PBE0-D3(BJ)": 9.41, "r²SCAN-D4": 9.2, "B2GP-PLYP-D3(BJ)": 9.43, "CCSD(T)": 9.5}, {"member": "RuBr2(CO) (X = Br)", "ωB97M-V": 9.33, "PBE0-D3(BJ)": 9.06, "r²SCAN-D4": 8.85, "B2GP-PLYP-D3(BJ)": 9.03, "CCSD(T)": 9.15}, {"member": "RuI2(CO) (X = I)", "ωB97M-V": 8.83, "PBE0-D3(BJ)": 8.51, "r²SCAN-D4": 8.32, "B2GP-PLYP-D3(BJ)": 8.45, "CCSD(T)": 8.56}, {"member": "Ru(acac)2(CO) (X = acac, acetylacetonato)", "ωB97M-V": 7.3, "PBE0-D3(BJ)": 7.08, "r²SCAN-D4": 6.85, "B2GP-PLYP-D3(BJ)": 7.28}, {"member": "Ru(Me-amd)2(CO) (X = Me-amd, N,N'-dimethylacetamidinato)", "ωB97M-V": 6.73, "PBE0-D3(BJ)": 6.39, "r²SCAN-D4": 6.17, "B2GP-PLYP-D3(BJ)": 6.45}], "agreement": {"margin": 0.05, "all methods": {"on_each_member's_sign": {"agree": 8, "disagree": 0}, "on_each_pair's_order": {"agree": 27, "disagree": 1}}, "PBE0-D3(BJ) against ωB97M-V": {"on_each_member's_sign": {"agree": 8, "disagree": 0}, "on_each_pair's_order": {"agree": 27, "disagree": 1}, "mean_difference": -0.187, "mean_absolute_difference_as_percent_of_the_mean_size": 2.4, "mean_absolute_difference_in_changes_between_members_as_percent_of_their_mean_size": 11.4}, "r²SCAN-D4 against ωB97M-V": {"on_each_member's_sign": {"agree": 8, "disagree": 0}, "on_each_pair's_order": {"agree": 27, "disagree": 1}, "mean_difference": -0.353, "mean_absolute_difference_as_percent_of_the_mean_size": 4.4, "mean_absolute_difference_in_changes_between_members_as_percent_of_their_mean_size": 17.2}, "B2GP-PLYP-D3(BJ) against ωB97M-V": {"on_each_member's_sign": {"agree": 8, "disagree": 0}, "on_each_pair's_order": {"agree": 27, "disagree": 1}, "mean_difference": -0.116, "mean_absolute_difference_as_percent_of_the_mean_size": 2.2, "mean_absolute_difference_in_changes_between_members_as_percent_of_their_mean_size": 17.6}, "CCSD(T) against ωB97M-V": {"on_each_member's_sign": {"agree": 5, "disagree": 0}, "on_each_pair's_order": {"agree": 9, "disagree": 1}, "mean_difference": -0.09, "mean_absolute_difference_as_percent_of_the_mean_size": 1.6, "mean_absolute_difference_in_changes_between_members_as_percent_of_their_mean_size": 27.1}}}, {"quantity": "the adiabatic ionisation energy, in eV", "methods_and_checks": ["Single points in PySCF, in a triple-zeta basis with diffuse functions (quadruple zeta for CCSD(T)), on ωB97X-D3(BJ) structures, with a shared spin–orbit shift and, unless the value is vertical, zero-point energy. A member may never have been made. Each ion has the lowest form that any start reached. Other isomers weren't searched for, and may lie lower. The check that follows covers only the members that are marked as within it. On 23 measured adiabatic ionisation energies of transition metals' compounds (small oxides, carbonyls, Cp compounds and three monofluorides), ωB97M-V is off by a mean of 0.22 eV (2.9%), which passes the limit of 5% that was set beforehand, as do its trends."], "members": [{"member": "Ru(allyl)2(CO) (X = allyl, allyl)", "ωB97M-V": 6.76, "PBE0-D3(BJ)": 6.86, "r²SCAN-D4": 7.01, "B2GP-PLYP-D3(BJ)": 7.0}, {"member": "RuH2(CO) (X = H)", "note": "RuH2(CO)⁺ has 1 new H–H contact at a bonding distance (0.91 Å). So this value isn't comparable with an intact ion's. The quartet of RuH2(CO)⁺ lies too close to its doublet to be sure of its spin.", "ωB97M-V": 7.95, "PBE0-D3(BJ)": 8.11, "r²SCAN-D4": 8.33, "B2GP-PLYP-D3(BJ)": 8.32, "CCSD(T)": 8.29}, {"member": "RuF2(CO) (X = F)", "ωB97M-V": 9.31, "PBE0-D3(BJ)": 9.35, "r²SCAN-D4": 9.33, "B2GP-PLYP-D3(BJ)": 9.37, "CCSD(T)": 9.38}, {"member": "RuCl2(CO) (X = Cl)", "note": "The doublet of RuCl2(CO)⁺ lies too close to its quartet to be sure of its spin.", "ωB97M-V": 9.28, "PBE0-D3(BJ)": 9.17, "r²SCAN-D4": 9.07, "B2GP-PLYP-D3(BJ)": 9.19, "CCSD(T)": 9.24}, {"member": "RuBr2(CO) (X = Br)", "note": "The methods disagree on the spin of RuBr2(CO)⁺: the doublet is lower in B2GP-PLYP-D3(BJ), by up to 0.06 eV. The relaxed RuBr2(CO)⁺ is taken as the quartet in every method.", "ωB97M-V": 9.07, "PBE0-D3(BJ)": 8.9, "r²SCAN-D4": 8.8, "B2GP-PLYP-D3(BJ)": 8.89, "CCSD(T)": 8.99}, {"member": "RuI2(CO) (X = I)", "note": "The methods disagree on the spin of RuI2(CO)⁺: the quartet is lower in PBE0-D3(BJ) and r²SCAN-D4, by up to 0.07 eV. The relaxed RuI2(CO)⁺ is taken as the doublet in every method.", "ωB97M-V": 8.71, "PBE0-D3(BJ)": 8.6, "r²SCAN-D4": 8.48, "B2GP-PLYP-D3(BJ)": 8.23, "CCSD(T)": 8.47}, {"member": "Ru(acac)2(CO) (X = acac, acetylacetonato)", "ωB97M-V": 6.97, "PBE0-D3(BJ)": 6.78, "r²SCAN-D4": 6.61, "B2GP-PLYP-D3(BJ)": 7.0}, {"member": "Ru(Me-amd)2(CO) (X = Me-amd, N,N'-dimethylacetamidinato)", "ωB97M-V": 6.44, "PBE0-D3(BJ)": 6.23, "r²SCAN-D4": 6.08, "B2GP-PLYP-D3(BJ)": 6.45}], "agreement": {"margin": 0.05, "all methods": {"on_each_member's_sign": {"agree": 8, "disagree": 0}, "on_each_pair's_order": {"agree": 25, "disagree": 2, "too_close_to_tell": 1}}, "PBE0-D3(BJ) against ωB97M-V": {"on_each_member's_sign": {"agree": 8, "disagree": 0}, "on_each_pair's_order": {"agree": 26, "disagree": 1, "too_close_to_tell": 1}, "mean_difference": -0.0613, "mean_absolute_difference_as_percent_of_the_mean_size": 1.7, "mean_absolute_difference_in_changes_between_members_as_percent_of_their_mean_size": 11.7}, "r²SCAN-D4 against ωB97M-V": {"on_each_member's_sign": {"agree": 8, "disagree": 0}, "on_each_pair's_order": {"agree": 26, "disagree": 1, "too_close_to_tell": 1}, "mean_difference": -0.0975, "mean_absolute_difference_as_percent_of_the_mean_size": 3.2, "mean_absolute_difference_in_changes_between_members_as_percent_of_their_mean_size": 22.9}, "B2GP-PLYP-D3(BJ) against ωB97M-V": {"on_each_member's_sign": {"agree": 8, "disagree": 0}, "on_each_pair's_order": {"agree": 25, "disagree": 1, "too_close_to_tell": 2}, "mean_difference": -0.005, "mean_absolute_difference_as_percent_of_the_mean_size": 2.3, "mean_absolute_difference_in_changes_between_members_as_percent_of_their_mean_size": 21.4}, "CCSD(T) against ωB97M-V": {"on_each_member's_sign": {"agree": 5, "disagree": 0}, "on_each_pair's_order": {"agree": 9, "disagree": 0, "too_close_to_tell": 1}, "mean_difference": 0.01, "mean_absolute_difference_as_percent_of_the_mean_size": 1.7, "mean_absolute_difference_in_changes_between_members_as_percent_of_their_mean_size": 39.8}}}, {"quantity": "the adiabatic electron affinity, in eV", "methods_and_checks": ["Single points in PySCF, in a triple-zeta basis with diffuse functions (quadruple zeta for CCSD(T)), on ωB97X-D3(BJ) structures, with a shared spin–orbit shift and, unless the value is vertical, zero-point energy. A member may never have been made. Each ion has the lowest form that any start reached. Other isomers weren't searched for, and may lie lower. The check that follows covers only the members that are marked as within it. On 36 measured adiabatic electron affinities of transition metals' compounds (mostly oxides and carbonyls, with only two halides), ωB97M-V is off by a mean of 0.20 eV (9.8%), which passes the limit of 12% that was set beforehand, as do its trends."], "members": [{"member": "Ru(allyl)2(CO) (X = allyl, allyl)", "ωB97M-V": 0.8, "PBE0-D3(BJ)": 0.8, "r²SCAN-D4": 0.84, "B2GP-PLYP-D3(BJ)": 0.93}, {"member": "RuH2(CO) (X = H)", "ωB97M-V": 1.01, "PBE0-D3(BJ)": 1.02, "r²SCAN-D4": 1.03, "B2GP-PLYP-D3(BJ)": 1.06, "CCSD(T)": 1.06}, {"member": "RuF2(CO) (X = F)", "ωB97M-V": 2.68, "PBE0-D3(BJ)": 2.66, "r²SCAN-D4": 2.75, "B2GP-PLYP-D3(BJ)": 3.01, "CCSD(T)": 2.91}, {"member": "RuCl2(CO) (X = Cl)", "ωB97M-V": 3.15, "PBE0-D3(BJ)": 3.07, "r²SCAN-D4": 3.12, "B2GP-PLYP-D3(BJ)": 3.38, "CCSD(T)": 3.3}, {"member": "RuBr2(CO) (X = Br)", "ωB97M-V": 3.23, "PBE0-D3(BJ)": 3.11, "r²SCAN-D4": 3.14, "B2GP-PLYP-D3(BJ)": 3.41, "CCSD(T)": 3.36}, {"member": "RuI2(CO) (X = I)", "ωB97M-V": 3.33, "PBE0-D3(BJ)": 3.16, "r²SCAN-D4": 3.16, "B2GP-PLYP-D3(BJ)": 3.42, "CCSD(T)": 3.39}, {"member": "Ru(acac)2(CO) (X = acac, acetylacetonato)", "ωB97M-V": 1.07, "PBE0-D3(BJ)": 1.04, "r²SCAN-D4": 1.15, "B2GP-PLYP-D3(BJ)": 1.17}, {"member": "Ru(Me-amd)2(CO) (X = Me-amd, N,N'-dimethylacetamidinato)", "note": "Ru(Me-amd)2(CO)⁻ has 1 stretched or broken Ru–N bond (4.30 Å). So this value isn't comparable with an intact ion's.", "ωB97M-V": 0.85, "PBE0-D3(BJ)": 0.79, "r²SCAN-D4": 0.89, "B2GP-PLYP-D3(BJ)": 0.95}], "agreement": {"margin": 0.05, "all methods": {"on_each_member's_sign": {"agree": 8, "disagree": 0}, "on_each_pair's_order": {"agree": 23, "disagree": 0, "too_close_to_tell": 5}}, "PBE0-D3(BJ) against ωB97M-V": {"on_each_member's_sign": {"agree": 8, "disagree": 0}, "on_each_pair's_order": {"agree": 24, "disagree": 0, "too_close_to_tell": 4}, "mean_difference": -0.0588, "mean_absolute_difference_as_percent_of_the_mean_size": 3.0, "mean_absolute_difference_in_changes_between_members_as_percent_of_their_mean_size": 5.5}, "r²SCAN-D4 against ωB97M-V": {"on_each_member's_sign": {"agree": 8, "disagree": 0}, "on_each_pair's_order": {"agree": 24, "disagree": 0, "too_close_to_tell": 4}, "mean_difference": -0.005, "mean_absolute_difference_as_percent_of_the_mean_size": 3.3, "mean_absolute_difference_in_changes_between_members_as_percent_of_their_mean_size": 7.4}, "B2GP-PLYP-D3(BJ) against ωB97M-V": {"on_each_member's_sign": {"agree": 8, "disagree": 0}, "on_each_pair's_order": {"agree": 24, "disagree": 0, "too_close_to_tell": 4}, "mean_difference": 0.151, "mean_absolute_difference_as_percent_of_the_mean_size": 7.5, "mean_absolute_difference_in_changes_between_members_as_percent_of_their_mean_size": 7.8}, "CCSD(T) against ωB97M-V": {"on_each_member's_sign": {"agree": 5, "disagree": 0}, "on_each_pair's_order": {"agree": 9, "disagree": 0, "too_close_to_tell": 1}, "mean_difference": 0.124, "mean_absolute_difference_as_percent_of_the_mean_size": 4.6, "mean_absolute_difference_in_changes_between_members_as_percent_of_their_mean_size": 8.7}}}, {"quantity": "the peak of the total cross section for ionisation by electrons, in Å²", "methods_and_checks": ["The binary-encounter-Bethe (BEB) model, on PySCF's Hartree–Fock orbitals with its threshold moved to DFT's ionisation energy, or on G₀W₀'s levels from ωB97X-D3(BJ). Both have core potentials beyond Ne. On 1 measured peak cross section of a transition metal's compound, BEB on Hartree–Fock's levels is off by 0.30 Å² (2.0%), but that is too few to judge."], "members": [{"member": "Ru(allyl)2(CO) (X = allyl, allyl)", "BEB on Hartree–Fock's levels": 22.1, "BEB on G₀W₀'s levels": 26.2}, {"member": "RuH2(CO) (X = H)", "BEB on Hartree–Fock's levels": 9.58, "BEB on G₀W₀'s levels": 11.0}, {"member": "RuF2(CO) (X = F)", "BEB on Hartree–Fock's levels": 8.64, "BEB on G₀W₀'s levels": 10.7}, {"member": "RuCl2(CO) (X = Cl)", "BEB on Hartree–Fock's levels": 12.9, "BEB on G₀W₀'s levels": 15.2}, {"member": "RuBr2(CO) (X = Br)", "BEB on Hartree–Fock's levels": 14.4, "BEB on G₀W₀'s levels": 17.0}, {"member": "RuI2(CO) (X = I)", "BEB on Hartree–Fock's levels": 16.7, "BEB on G₀W₀'s levels": 19.5}, {"member": "Ru(acac)2(CO) (X = acac, acetylacetonato)", "BEB on Hartree–Fock's levels": 35.3, "BEB on G₀W₀'s levels": 42.1}, {"member": "Ru(Me-amd)2(CO) (X = Me-amd, N,N'-dimethylacetamidinato)", "BEB on Hartree–Fock's levels": 36.3, "BEB on G₀W₀'s levels": 43.6}], "agreement": {"BEB on G₀W₀'s levels against BEB on Hartree–Fock's levels": {"on_each_member's_sign": {"agree": 8, "disagree": 0}, "on_each_pair's_order": {"agree": 28, "disagree": 0}, "mean_difference": 3.67, "mean_absolute_difference_as_percent_of_the_mean_size": 18.8, "mean_absolute_difference_in_changes_between_members_as_percent_of_their_mean_size": 20.0}}}, {"quantity": "the mean static electronic polarisability, in Å³", "methods_and_checks": ["ωB97M-V without its VV10 term, in PySCF, with all electrons in x2c-TZVPPall and diffuse functions. The polarisability is the electronic part alone, from the dipole in small static fields. The check that follows covers only the members that are marked as within it. On 16 measured polarisabilities (of hydrides, halides, three metallocenes and OsO4), ωB97M-V is off by a mean of 0.31 Å³ (3.6%), which passes the limit of 6% that was set beforehand, as do its trends."], "members": [{"member": "Ru(allyl)2(CO) (X = allyl, allyl)", "ωB97M-V": 18.1}, {"member": "RuH2(CO) (X = H)", "ωB97M-V": 7.63}, {"member": "RuF2(CO) (X = F)", "ωB97M-V": 7.13}, {"member": "RuCl2(CO) (X = Cl)", "ωB97M-V": 12.1}, {"member": "RuBr2(CO) (X = Br)", "ωB97M-V": 14.9}, {"member": "RuI2(CO) (X = I)", "ωB97M-V": 20.1}, {"member": "Ru(acac)2(CO) (X = acac, acetylacetonato)", "ωB97M-V": 28.9}, {"member": "Ru(Me-amd)2(CO) (X = Me-amd, N,N'-dimethylacetamidinato)", "ωB97M-V": 27.4}]}]}